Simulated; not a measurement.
{"title": "Selective deposition: a molecule's loss from a full layer of triazole [1,2,4-triazole] on amorphous Al₂O₃ with 7.2 OH per nm², by heat", "notation": "A star marks what is bound to the surface. Where an atom or a bond is called the face's, it may be the layer's.", "scope": "Only a few sorts of loss were searched, and “the by-product” is whatever leaves the layer. The molecule's going back as it came isn't among them. A step that takes a proton of the face's was tried only for a molecule with one nearby. What leaves may be another tautomer than the inhibitor's.", "series": [{"series": "Selective deposition: a molecule's loss from a layer of triazole [1,2,4-triazole] on each surface, by heat", "what_changes": "the surface"}, {"series": "Selective deposition: a molecule's loss from a layer of each inhibitor on amorphous Al₂O₃ with 7.2 OH per nm², by heat", "what_changes": "the inhibitor"}], "method": {"slab": "The slab was cut from a glass that the learned potential PET-MAD-S 1.6 quenched from the melt, and that r²SCAN+rVV10 relaxed to zero stress. Its lower part is held, and carries three split water molecules. That potential placed the water, and annealed the slab, and r²SCAN+rVV10 then chose among several forms. It carries a layer of C₂H₂N₃ from triazole, held by N–Al bonds, in place of some of the face's OH (triazole + OH* → C₂H₂N₃* + H₂O), with 3 in the cell, or 2.7 per nm². Learned potentials proposed that packing, and it's full by our own criterion. For each sort of loss up to three molecules were tried, from the half that the potential finds better held (or the nearest pairs, for a disulfide), and the easiest is given. A weaker one may go sooner, and the last ones later. For this record DFT relaxed all but the 52 held atoms of the slab's 126 (Al₃₆C₆H₁₇N₉O₅₈), in a periodic cell of 10.36 by 10.70 Å at 90° (1.11 nm²) that is 30 Å high.", "dft": "Plane-wave PAW DFT, with a cutoff of 540 eV (around which the plane waves fade out), the Γ point alone, Gaussian smearing of 0.01 eV and a dipole correction. Each gas is one molecule in a box, at the same cutoff. Structures were converged on r²SCAN+rVV10's own forces, to 0.03 eV/Å unless a doubt says otherwise, by our optimiser, in which a learned potential only chooses the next point. Each energy is then a single point with a search for lower electronic states, magnetic ones included. The values in HSE06-D3(BJ), optB88-vdW, rev-vdW-DF2 and ωB97M-V are such single points on r²SCAN+rVV10's structures, and not those methods' own minima or saddles.", "search_for_reactions": "The sorts of reaction were chosen by rule, from the molecule's groups and the face's sites. Each was searched with the potential PET-MAD (PET-MAD-S 1.6, learned from r²SCAN without spin), with D3(BJ) added, from many conformers at a few sites of each kind, by climbing from half-made bonds and by driving them. DFT followed the likeliest paths of the likeliest sorts, going by their tops and by how firmly their products are held. A product is its own path's, and a lower one may lie at another site. A saddle has a negative curvature in DFT, and was followed down on both sides. No barrier was searched for between the layer and a path's own start. A lower path, or another reaction altogether, may exist.", "warnings": "The optimiser's points go through the program's interface for dynamics, which can warn of a trajectory's energy whenever the search jumps to an unrelated structure. A real change of electronic state at a given structure shows against its single point, and is then listed as a doubt.", "states": "All of these are r²SCAN+rVV10's, unless a key names another method. An atom's number is its place in the cell, and a bonded neighbour is any atom within about 1.3 times the sum of the covalent radii, which at a saddle can be a mere contact. Energies count from the surface before the step, with any arriving gas far away. An imaginary wavenumber is from DFT's curvature along a direction that the optimiser's model gave, so its size is a lower limit. A slab's gap and edges are those of the whole thin slab at its k-points, surface states and underside included, so they aren't the material's own. Where a molecule has no bound empty level, its LUMO is a state of its box. The dipole is the whole cell's, and is positive where its positive end is on top. Lists of vibrations hold the other atoms still, and so can give a smaller imaginary one. Positions are those of the molecule and the atoms that hold it, with the vacuum along +z."}, "known_errors": ["This method's transition states missed our check against measurements: r²SCAN+rVV10 put 18 of 19, mostly of small molecules on silicon and metals, lower against the gas than experiments do, and was off by 0.38 eV on average (76% of their mean size, or 3.7 decades in a rate at 250 °C), and rev-vdW-DF2 by 0.30 eV (59%). A second check judged r²SCAN+rVV10's mean errors by pass marks that we fixed beforehand. Its measurements are mostly of small molecules, and its desorptions mostly of weakly bound ones, near 200 K. The 55 free-energy barriers to desorption from metals were 22% off, mostly too high, which passes, but is no better than guessing one value for all (rev-vdW-DF2 was 30% off, mostly too low, and misses). Without Au and Ag r²SCAN+rVV10's error is 32%, which would miss. The 31 on bare oxides and graphite were 18% off, which passes (rev-vdW-DF2 was 29% off, and misses). The 20 prefactors of desorption were 1.5 decades off, mostly too high, which only just passes, but is no better than guessing one value for all. The 16 free-energy barriers to a first reaction on metals were 26% off, mostly too low, which misses (rev-vdW-DF2 was 26% off, mostly too low, and misses). The 14 free-energy barriers to a layer's decomposition on metals were 51% off, mostly too high, which misses, and is no better than guessing one value for all (rev-vdW-DF2 was 50% off, and misses). The worst was four times too high, in a perfect layer that left its fragments no free site, and 3 more layers gave no value. The 10 chances that a precursor reacts at a collision were 4.2 decades off, too high in 8, which misses, and is no better than guessing one value for all (rev-vdW-DF2 was 4.0 decades off, too high in 8, and misses). About half of those references are our estimates from the dose that saturates a face, whereas the calculation is for its best site. The 12 chances that H₂ or CH₄ reacts at a collision with a metal were 1.6 decades off, too high in 12, which passes (rev-vdW-DF2 was 1.0 decades off, too high in 10, and passes). The 43 full layers' densities were 27% off, which misses. On metals the outcome was right for 42 of 43 molecules that react on heating, and 18 of 27 that leave whole, which misses. Another 5 of its slowest cases hadn't ended. No rate was checked for a precursor of Mo, Ru or Hf, on a native oxide, or for any precursor on a layer.", "Outside the rates, energies are electronic ones, extrapolated to no smearing, with no zero-point, thermal or entropy terms and no spin–orbit coupling. They hold for this slab and coverage, and the slab's size wasn't varied for this case.", "The layer is one small, perfect patch, and its neighbours' rearranging adds noise to every energy. A molecule beside a gap, a step or an earlier loss may go much sooner. One that has made further bonds to the face or to its neighbours, which this layer leaves out, may go much later.", "These are calculated steps on ideal slabs, and no forecast of whether or where a film grows, even where the methods agree. A rule that we built on such steps called 22 of 50 published cases of selective deposition rightly (44%), where always saying “no selectivity” gets 25.", "The Al₂O₃ slab isn't in its lowest form. The values here count from the slab as it was prepared, unless they say otherwise."], "doubts": ["This is one patch of 1.1 nm² of one glass, whose sites differ from each other and from other patches'."], "reactions": [{"sort": "desorption of a molecule that has taken a proton back", "equation": "triazole* → triazole", "reacting_bonds": {"where_the_path's_search_began": "from its site, for the second molecule that was tried", "bonds_to_break": ["N109–Al75"]}, "outcome": "One saddle was found on the path.", "doubts": ["Some of these results are doubtful; see the notes after them."], "values": [{"quantity": "energy of the highest saddle, from the surface before it", "eV": {"r²SCAN+rVV10": 0.8, "HSE06-D3(BJ)": 0.73, "optB88-vdW": 0.88, "rev-vdW-DF2": 0.88, "ωB97M-V": 0.81}, "agreement": "The slab's 5 methods with dispersion agree on the sign, and span 0.15 eV, or 19% of r²SCAN+rVV10's value."}, {"quantity": "reaction energy with all the products on the surface, from the surface before it", "eV": {"r²SCAN+rVV10": 0.49, "HSE06-D3(BJ)": 0.46, "optB88-vdW": 0.64, "rev-vdW-DF2": 0.66, "ωB97M-V": 0.51}, "agreement": "The slab's 5 methods with dispersion agree on the sign, and span 0.20 eV, or 41% of r²SCAN+rVV10's value."}, {"quantity": "reaction energy with the by-product in the gas, from the surface before it", "eV": {"r²SCAN+rVV10": 1.79, "HSE06-D3(BJ)": 1.77, "optB88-vdW": 1.95, "rev-vdW-DF2": 1.79, "ωB97M-V": 1.85}, "agreement": "The slab's 5 methods with dispersion agree on the sign, and span 0.18 eV, or 10% of r²SCAN+rVV10's value."}, {"quantity": "desorption energy of the by-product, which includes the surface's relaxation afterwards, with no barrier searched for", "eV": {"r²SCAN+rVV10": 1.3, "HSE06-D3(BJ)": 1.31, "optB88-vdW": 1.31, "rev-vdW-DF2": 1.14, "ωB97M-V": 1.35}, "agreement": "The slab's 5 methods with dispersion agree on the sign, and span 0.21 eV, or 16% of r²SCAN+rVV10's value."}], "states": [{"state": "the path's start", "is": "a minimum", "energy_eV": 0.0, "lengths_Å": {"N109–Al75": 1.97}}, {"state": "the saddle", "is": "a saddle", "energy_eV": 0.8, "lengths_Å": {"N109–Al75": 3.12}, "imaginary_wavenumber_per_cm": 76, "bonded_neighbours_Å": {"Al75": "O90 1.77, O77 1.80, O79 1.86, O67 1.95, N117 1.93", "N109": "C108 1.33, N110 1.35"}, "bader_charges_e": {"Al75": 2.58, "N109": -0.77}, "gap_eV": {"r²SCAN+rVV10": 4.18, "HSE06-D3(BJ)": 4.95}, "dipole_e_Å": -0.88, "other_bonds_since_the_reactants": "O67–Al75 formed, and O74–Al83 parted"}, {"state": "the path's end", "is": "a minimum", "energy_eV": 0.49, "lengths_Å": {"N109–Al75": 3.36}, "bonded_neighbours_Å": {"Al75": "O90 1.77, O77 1.80, O79 1.86, O67 1.89, N117 1.95", "N109": "C108 1.33, N110 1.35, Al63 2.19"}, "bader_charges_e": {"Al75": 2.58, "N109": -0.88}, "gap_eV": {"r²SCAN+rVV10": 4.43, "HSE06-D3(BJ)": 5.19}, "dipole_e_Å": -0.65, "other_bonds_since_the_reactants": "Al63–N109 and O67–Al75 formed, and O74–Al83 parted"}, {"state": "the surface after the step", "is": "a minimum", "bonded_neighbours_Å": {"Al75": "O90 1.77, O77 1.81, O79 1.87, O67 1.90, N117 1.93"}, "bader_charges_e": {"Al75": 2.58}, "gap_eV": {"r²SCAN+rVV10": 4.32, "HSE06-D3(BJ)": 5.09}, "band_edges_from_the_vacuum_eV": {"r²SCAN+rVV10": {"highest_filled": -7.2, "lowest_empty": -2.88}, "HSE06-D3(BJ)": {"highest_filled": -7.76, "lowest_empty": -2.67}}, "dipole_e_Å": -0.72, "other_bonds_since_the_reactants": "O67–Al75 formed, and O74–Al83 parted"}, {"state": "the leaving gas", "is": "a molecule of C₂H₃N₃", "bonded_neighbours_Å": {"N109": "C108 1.32, N110 1.35"}, "bader_charges_e": {"N109": -0.7}, "homo_lumo_gap_eV": {"r²SCAN+rVV10": 6.06, "HSE06-D3(BJ)": 6.95}}], "vibrations_at_its_top": {"method": "r²SCAN+rVV10, harmonic, with imaginary wavenumbers written as negative", "moving_atoms": "C2H3N3O", "zero_point_energy_less_the_reactants_eV": -0.02, "wavenumbers_per_cm": [3240, 3235, 3100, 1554, 1498, 1377, 1313, 1274, 1195, 1174, 1084, 995, 986, 967, 876, 865, 811, 695, 659, 504, 277, 119, 108, 88, 66, 59, -70]}, "positions_Å": {"the saddle": "O67 7.60 2.79 13.45; Al75 8.77 2.58 15.00; O77 9.20 0.85 14.77; O79 10.40 2.93 14.18; O90 8.72 4.33 15.23; H104 12.63 3.10 16.26; C106 12.75 2.29 18.26; N107 11.97 1.44 18.92; C108 11.02 1.15 18.01; N109 11.15 1.77 16.84; N110 12.27 2.50 17.02; H111 13.66 2.74 18.62; H112 10.20 0.47 18.20; N117 7.61 2.20 16.50", "the surface after the step": "O67 7.59 2.76 13.44; Al75 8.73 2.58 14.95; O77 9.27 0.86 14.82; O79 10.41 2.92 14.21; O90 8.71 4.33 15.21; N117 7.61 2.19 16.48"}, "notes_on_the_results": {"doubts": ["At the saddle none of the step's own bonds is clearly forming or breaking: each is either well beyond a bond's length or little changed by the unstable mode, in which N109 moves most. So it's either a very loose saddle or that of another motion on the way, such as a group's turning. Values that rest on it are this path's, and a better path may lie lower."]}}, {"sort": "leaving with a proton of the face's", "equation": "C₂H₂N₃* + H* → triazole", "reacting_bonds": {"where_the_path's_search_began": "with the proton of an OH bonded to two Al, for the first molecule that was tried", "bonds_to_form": ["H105–N114"], "bonds_to_break": ["O85–H105"], "bonds_free_to_break_or_stay": ["N116–Al84", "N117–Al75"]}, "outcome": "One saddle was found on the path.", "values": [{"quantity": "energy of the highest saddle, from the surface before it", "eV": {"r²SCAN+rVV10": 2.38, "HSE06-D3(BJ)": 2.57, "optB88-vdW": 2.25, "rev-vdW-DF2": 2.23, "ωB97M-V": 2.45}, "agreement": "The slab's 5 methods with dispersion agree on the sign, and span 0.34 eV, or 14% of r²SCAN+rVV10's value."}, {"quantity": "reaction energy with all the products on the surface, from the surface before it", "eV": {"r²SCAN+rVV10": 1.03, "HSE06-D3(BJ)": 1.09, "optB88-vdW": 0.99, "rev-vdW-DF2": 1.0, "ωB97M-V": 1.04}, "agreement": "The slab's 5 methods with dispersion agree on the sign, and span 0.10 eV, or 10% of r²SCAN+rVV10's value."}, {"quantity": "reaction energy with the by-product in the gas, from the surface before it", "eV": {"r²SCAN+rVV10": 2.96, "HSE06-D3(BJ)": 2.99, "optB88-vdW": 2.78, "rev-vdW-DF2": 2.63, "ωB97M-V": 3.01}, "agreement": "The slab's 5 methods with dispersion agree on the sign, and span 0.38 eV, or 13% of r²SCAN+rVV10's value."}, {"quantity": "desorption energy of the by-product, which includes the surface's relaxation afterwards, with no barrier searched for", "eV": {"r²SCAN+rVV10": 1.93, "HSE06-D3(BJ)": 1.9, "optB88-vdW": 1.79, "rev-vdW-DF2": 1.63, "ωB97M-V": 1.96}, "agreement": "The slab's 5 methods with dispersion agree on the sign, and span 0.33 eV, or 17% of r²SCAN+rVV10's value."}], "states": [{"state": "the saddle", "is": "a saddle", "energy_eV": 2.38, "lengths_Å": {"H105–N114": 1.24, "O85–H105": 1.45, "N116–Al84": 2.1, "N117–Al75": 2.26}, "angles_deg": {"O85–H105–N114": 154}, "imaginary_wavenumber_per_cm": 1137, "bonded_neighbours_Å": {"Al75": "O90 1.75, O77 1.79, O79 1.88, N109 1.96, N117 2.26", "Al84": "O77 1.74, O101 1.76, O87 1.86, O70 1.99, N116 2.10", "O85": "Al83 1.81, Al73 1.89", "H105": "N114 1.24", "N114": "H105 1.24, C115 1.35, C113 1.38", "N116": "C115 1.32, N117 1.39, Al84 2.10", "N117": "C113 1.32, N116 1.39, Al75 2.26"}, "bader_charges_e": {"Al75": 2.58, "Al84": 2.58, "O85": -1.58, "H105": 0.56, "N114": -1.27, "N116": -0.96, "N117": -0.95}, "gap_eV": {"r²SCAN+rVV10": 4.03, "HSE06-D3(BJ)": 4.79}, "dipole_e_Å": -0.46}, {"state": "the path's end", "is": "a minimum", "energy_eV": 1.03, "lengths_Å": {"H105–N114": 1.01, "O85–H105": 4.84, "N116–Al84": 2.13, "N117–Al75": 2.02}, "bonded_neighbours_Å": {"Al75": "O90 1.76, O77 1.79, O79 1.82, N109 1.98, N117 2.02", "Al84": "O77 1.75, O101 1.76, O87 1.85, O70 1.98, N116 2.13", "O85": "Al83 1.74, Al73 1.78, Al55 2.18", "H105": "N114 1.01", "N114": "H105 1.01, C113 1.35, C115 1.35", "N116": "C115 1.31, N117 1.36, Al84 2.13", "N117": "C113 1.31, N116 1.36, Al75 2.02"}, "bader_charges_e": {"Al75": 2.58, "Al84": 2.59, "O85": -1.7, "H105": 0.48, "N114": -1.3, "N116": -0.88, "N117": -0.93}, "gap_eV": {"r²SCAN+rVV10": 3.45, "HSE06-D3(BJ)": 4.59}, "dipole_e_Å": 0.35, "other_bonds_since_the_reactants": "O74–Al83 parted"}, {"state": "the surface after the step", "is": "a minimum", "bonded_neighbours_Å": {"Al75": "O77 1.69, O90 1.74, O79 1.78, N109 1.93", "Al84": "O77 1.69, O101 1.74, O87 1.81, O70 1.91", "O85": "Al83 1.75, Al73 1.81, Al55 2.06"}, "bader_charges_e": {"Al75": 2.58, "Al84": 2.58, "O85": -1.7}, "gap_eV": {"r²SCAN+rVV10": 4.03, "HSE06-D3(BJ)": 4.81}, "band_edges_from_the_vacuum_eV": {"r²SCAN+rVV10": {"highest_filled": -6.57, "lowest_empty": -2.53}, "HSE06-D3(BJ)": {"highest_filled": -7.1, "lowest_empty": -2.29}}, "dipole_e_Å": -0.41, "other_bonds_since_the_reactants": "Al55–O85 formed, and Al63–O77 and O74–Al83 parted"}]}], "rates": {"about": "Rates are by transition-state theory, from each named method's energies on r²SCAN+rVV10's structures, with a value for each temperature. The spread is the range of the methods' logarithms. rev-vdW-DF2 and optB88-vdW are close kin, so their agreement shows little. Gases are ideal, with their translation, rigid rotation, symmetry number and spin. Calculated vibrations are r²SCAN+rVV10's harmonic ones, of the whole molecule and of the surface's light atoms that it engages. A small imaginary one counts as real, and any under 50 cm⁻¹ is raised to that. Estimated vibrations come from a rule of ours, which turns a gas's rigid motions into soft vibrations and is fitted to calculated ones, so their prefactors are only typical ones. On 919 calculated states, most of them outside that fit, it misses the free energy's thermal part by 12% on average (about 13-fold in a rate at 280 °C), and by far more with bulky ligands, so it's shifted to match a like calculated state where there is one. Every site is taken to cover 0.2 nm², to match the calculated one, to ignore its neighbours and to trap each molecule that strikes it while it's empty. Desorption follows from that by detailed balance. “At once” marks a constant over kT/h, about 10¹³ s⁻¹, where this theory fails and no spread is given. A reaction's rate is how fast an unreacted site is converted for good, if that were its only reaction. A layer's group that leaves as a molecule counts as lost only once it's in the gas. Tunnelling, other conformers and a weakly bound molecule's free gliding are left out, so the spread isn't the whole error. These are single steps on an ideal face, and not rates of growth.", "celsius": [150, 250, 350, 450], "reactions": [{"equation": "triazole* → triazole", "vibrations": "calculated", "over_its_transition_state": {"log10_prefactor_per_second_at_250_C": 13.7, "arrhenius_activation_energy_eV_at_250_C": {"r²SCAN+rVV10": 0.82, "rev-vdW-DF2": 0.9, "optB88-vdW": 0.89, "HSE06-D3(BJ)": 0.75, "ωB97M-V": 0.83}, "log10_rate_constant_per_second": {"r²SCAN+rVV10": [3.9, 5.8, 7.1, 8.0], "rev-vdW-DF2": [3.0, 5.0, 6.4, 7.4], "optB88-vdW": [3.1, 5.1, 6.5, 7.5], "HSE06-D3(BJ)": [4.8, 6.5, 7.7, 8.5], "ωB97M-V": [3.8, 5.7, 7.0, 7.9], "spread": [1.8, 1.5, 1.3, 1.1]}}, "log10_reverse_rate_constant_per_second": {"r²SCAN+rVV10": [9.8, 10.6, 11.0, 11.4], "rev-vdW-DF2": [10.8, 11.4, 11.7, 12.0], "optB88-vdW": [10.8, 11.3, 11.7, 11.9], "HSE06-D3(BJ)": [10.4, 11.0, 11.4, 11.7], "ωB97M-V": [9.9, 10.6, 11.1, 11.4], "spread": [1.0, 0.8, 0.7, 0.6]}, "desorption_of_its_by_product": {"log10_prefactor_per_second_at_250_C": 17.8, "arrhenius_activation_energy_eV_at_250_C": {"r²SCAN+rVV10": 1.2, "rev-vdW-DF2": 1.03, "optB88-vdW": 1.21, "HSE06-D3(BJ)": 1.2, "ωB97M-V": 1.25}, "log10_rate_constant_per_second": {"r²SCAN+rVV10": [3.5, 6.3, 8.1, 9.4], "rev-vdW-DF2": [5.4, 7.8, 9.4, 10.5], "optB88-vdW": [3.4, 6.2, 8.0, 9.3], "HSE06-D3(BJ)": [3.4, 6.2, 8.0, 9.4], "ωB97M-V": [2.9, 5.8, 7.7, 9.1], "spread": [2.5, 2.0, 1.7, 1.4]}}, "log10_rate_per_site_per_second_if_it_were_the_only_reaction": {"r²SCAN+rVV10": [-2.4, 1.5, 4.1, 6.0], "rev-vdW-DF2": [-2.4, 1.5, 4.1, 6.0], "optB88-vdW": [-4.3, 0.0, 2.8, 4.9], "HSE06-D3(BJ)": [-2.1, 1.7, 4.3, 6.2], "ωB97M-V": [-3.2, 0.9, 3.6, 5.6], "spread": [2.2, 1.7, 1.5, 1.3]}}, {"equation": "C₂H₂N₃* + H* → triazole", "vibrations": "estimated", "over_its_transition_state": {"log10_prefactor_per_second_at_250_C": 13.7, "log10_rate_constant_per_second": {"r²SCAN+rVV10": [-14.1, -8.8, -5.2, -2.6], "rev-vdW-DF2": [-12.4, -7.4, -4.1, -1.6], "optB88-vdW": [-12.7, -7.6, -4.2, -1.7], "HSE06-D3(BJ)": [-16.5, -10.7, -6.8, -4.0], "ωB97M-V": [-15.0, -9.5, -5.8, -3.1], "spread": [4.1, 3.3, 2.7, 2.4]}}, "log10_rate_per_site_per_second_if_it_were_the_only_reaction": {"r²SCAN+rVV10": [-16.6, -10.1, -5.8, -2.8], "rev-vdW-DF2": [-12.9, -7.5, -4.1, -1.6], "optB88-vdW": [-14.5, -8.4, -4.5, -1.8], "HSE06-D3(BJ)": [-17.1, -10.9, -6.9, -4.0], "ωB97M-V": [-17.2, -10.6, -6.2, -3.3], "spread": [4.3, 3.4, 2.8, 2.4]}}]}, "run_times": ["r²SCAN+rVV10 relaxation, with the learned potential PET-MAD choosing the steps, 3 runs (118 to 126 atoms): 53 to 291 s each on 16 vCPUs (AMD EPYC, Intel Xeon).", "r²SCAN+rVV10 single point, with a search for lower electronic states, 11 runs (118 to 126 atoms): 44 to 319 s each on 16 vCPUs (AMD EPYC, Intel Xeon).", "search for the step's paths with the learned potential PET-MAD and D3(BJ), 2 runs (126 atoms): 1,828 to 3,314 s each on 32 vCPUs (AMD EPYC).", "r²SCAN+rVV10 search for saddles and their ends in the DFT code, with the learned potential PET-MAD choosing the steps, 2 runs (126 atoms): 511 to 949 s each on 16 vCPUs (Intel Xeon).", "r²SCAN+rVV10 relaxation of a molecule in the DFT code, with the learned potential PET-MAD choosing the steps, 2 runs (8 atoms): 65 s each on 8 vCPUs (Intel Xeon).", "r²SCAN+rVV10 single point of a molecule in the DFT code, with a search for lower electronic states, 2 runs (8 atoms): 66 to 75 s each on 8 vCPUs (Intel Xeon).", "rev-vdW-DF2 single point of a molecule in the DFT code, with a search for lower electronic states, 2 runs (8 atoms): 17 to 39 s each on 8 vCPUs (AMD EPYC, Intel Xeon).", "optB88-vdW single point of a molecule in the DFT code, with a search for lower electronic states, 2 runs (8 atoms): 17 to 20 s each on 8 vCPUs (AMD EPYC).", "HSE06-D3(BJ) single point of a molecule in the DFT code, with a search for lower electronic states, 2 runs (8 atoms): 21 s each on 8 vCPUs (AMD EPYC).", "ωB97M-V single point of a molecule in the DFT code, with a search for lower electronic states, 2 runs (8 atoms): 135 to 152 s each on 8 vCPUs (Intel Xeon).", "rev-vdW-DF2 single point, with a search for lower electronic states (126 atoms): 32 s on 16 vCPUs (AMD EPYC).", "optB88-vdW single point, with a search for lower electronic states (126 atoms): 43 s on 16 vCPUs (AMD EPYC).", "HSE06-D3(BJ) single point, with a search for lower electronic states (126 atoms): 156 s on 16 vCPUs (AMD EPYC).", "ωB97M-V single point, with a search for lower electronic states (126 atoms): 562 s on 16 vCPUs (AMD EPYC).", "rev-vdW-DF2 single points on 3 structures in the DFT code, with a search for lower electronic states, 2 runs (126 atoms): 121 to 130 s each on 16 vCPUs (AMD EPYC).", "optB88-vdW single points on 3 structures in the DFT code, with a search for lower electronic states, 2 runs (126 atoms): 95 to 221 s each on 16 vCPUs (AMD EPYC, Intel Xeon).", "HSE06-D3(BJ) single points on 3 structures in the DFT code, with a search for lower electronic states, 2 runs (126 atoms): 430 to 922 s each on 16 vCPUs (AMD EPYC, Intel Xeon).", "ωB97M-V single points on 3 structures in the DFT code, with a search for lower electronic states, 2 runs (126 atoms): 1,228 to 1,616 s each on 16 vCPUs (AMD EPYC).", "r²SCAN+rVV10 force constants by finite differences in the DFT code, 4 runs (126 atoms): 409 to 1,471 s each on 16 vCPUs (AMD EPYC, Intel Xeon).", "r²SCAN+rVV10 force constants by finite differences in the DFT code (8 atoms): 417 s on 8 vCPUs (Intel Xeon)."]}